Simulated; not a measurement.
{"material": "amorphous ErScO₃ on GaN", "family": "amorphous insulators on GaN and silicon carbide", "design": {"channel": "GaN", "host": "Sc", "guest": "Er", "share": 0.5, "nitrogen": 0}, "what": "one cell of amorphous ErScO₃", "formula": "Er20Sc20O60", "method": "Quenched from the melt with the learned potential PET-MAD, which also gave the vibrations, and relaxed with its cell in r²SCAN (our DFT code). The gap with vibrations is from one snapshot, so its difference from the gap at rest is noisy. A gap is at Γ. It passes over one filled level for every 20 anions, and up to as many empty ones that are spread over fewer than ten atoms. The optical permittivity is from r²SCAN in VASP.", "check_against_measurements": {"summary": "Barriers for holes were compared with 18 photoemission values from three groups, mostly of simple oxides on GaN. A change of insulator within one group's values was 0.63 eV off, against 1.03 eV for predicting no change, but among the metal oxides alone it was hardly better than predicting no change. Barriers for electrons failed the same check (1.6 eV off, no better than no change), and oxynitrides, the interface's own dipole and the other properties are unchecked.", "properties": {"barrier for holes": {"bar": "missed, with an error in a change of 0.63 eV, where 0.5 was allowed and predicting no change gives 1.03", "least_change_taken_as_resolved": "0.65 eV"}}, "failed": {"barrier for electrons": "an error in a change of 1.63 eV, against a bar of 0.50 and 1.60 for predicting no change"}}, "known_limit": "Against 12 measured cases on GaN and SiC, ten of this method's conduction edges were within about 0.8 eV, as often high as low. MgO's was about 3 eV too low, and that of an oxide of Al and Ti 1.5 eV too high. So a change in the barrier for electrons between insulators was no better than predicting none. Where our DFT code holds a lanthanide's 4f shell in the core, it uses pslibrary's PAW files with an added f projector. That projector was set by agreement with VASP, so a repeat in VASP isn't wholly independent.", "caveats": ["The learned potential treated Er as Y. DFT has Er with its 4f shell in the core, so the edges leave out any 4f levels.", "By our own rule, a cell is partly crystallised if its cations' strongest Bragg peak is over half a perfect crystal's. Glassy ones have 0.15 to 0.4 of it, and some lie between.", "The hybrid's gaps of these glasses can miss those of real films by about 2 eV either way. Silica's is 9.9 eV against a measured 8.9 (Afanas'ev and Stesmans, 2000), and MgO's barriers on GaN are 2.3 eV for holes and 0.1 for electrons, against a measured 1.2 and 2.8 (Supardan and colleagues, 2019)."], "quench_ps": 14.1, "partly_crystallised": false, "density_g_cm3": 5.927, "optical_permittivity_zz": 3.723, "gap_ev": {"r2scan": 4.199, "hse06": 5.209, "dielectric_dependent_pbe0": 6.116, "dielectric_dependent_pbe0_with_vibrations": 5.53}, "cations": {"Er": {"anions_around": 6.05, "median_bond_angstrom": 2.252}, "Sc": {"anions_around": 5.45, "median_bond_angstrom": 2.063}}, "largest_force_left_ev_angstrom": 0.024, "structure_from_learned_potential": {"lattice_angstrom": [[11.428, 0.0, 0.0], [0.0, 11.428, 0.0], [0.0, 0.0, 11.428]], "sites_fractional": [["Er", 0.0086, 0.733, 0.2507], ["O", 0.4116, 0.999, 0.2204], ["O", 0.8937, 0.4093, 0.4001], ["Sc", 0.7384, 0.8332, 0.8569], ["Er", 0.5321, 0.869, 0.1324], ["Sc", 0.2605, 0.6512, 0.1423], ["Sc", 0.2391, 0.346, 0.1826], ["Er", 0.9905, 0.9486, 0.9166], ["O", 0.8101, 0.9965, 0.8383], ["O", 0.9535, 0.152, 0.3263], ["O", 0.2552, 0.1758, 0.1502], ["Er", 0.4454, 0.1593, 0.1119], ["O", 0.0638, 0.0578, 0.0622], ["Sc", 0.6852, 0.6415, 0.6406], ["O", 0.8221, 0.5281, 0.6626], ["Sc", 0.9274, 0.5296, 0.5233], ["Er", 0.1947, 0.6818, 0.762], ["O", 0.4011, 0.7425, 0.058], ["Er", 0.7259, 0.9372, 0.6074], ["Sc", 0.7162, 0.1272, 0.9127], ["O", 0.4866, 0.3557, 0.6855], ["O", 0.2825, 0.5018, 0.7456], ["Sc", 0.4246, 0.5154, 0.6311], ["O", 0.8197, 0.1795, 0.043], ["Sc", 0.7834, 0.657, 0.0268], ["Er", 0.5161, 0.4495, 0.104], ["O", 0.4192, 0.3298, 0.2327], ["O", 0.5943, 0.8808, 0.7679], ["Sc", 0.011, 0.0192, 0.4287], ["Er", 0.2051, 0.996, 0.2106], ["Er", 0.1902, 0.1726, 0.9489], ["O", 0.317, 0.0126, 0.9808], ["Sc", 0.9644, 0.7886, 0.5679], ["O", 0.0393, 0.3875, 0.5879], ["Er", 0.2226, 0.7674, 0.4483], ["Er", 0.5153, 0.6733, 0.8944], ["O", 0.1353, 0.8457, 0.8538], ["Er", 0.41, 0.5003, 0.3593], ["O", 0.0816, 0.8921, 0.3223], ["O", 0.0105, 0.1491, 0.5659], ["Er", 0.9673, 0.2092, 0.1491], ["O", 0.1696, 0.5829, 0.9426], ["O", 0.1764, 0.8144, 0.1206], ["O", 0.268, 0.2136, 0.5958], ["O", 0.7713, 0.6154, 0.4426], ["Sc", 0.2662, 0.8461, 0.9682], ["Sc", 0.038, 0.4965, 0.0469], ["O", 0.9023, 0.3954, 0.1388], ["O", 0.7115, 0.6482, 0.8371], ["O", 0.3001, 0.6926, 0.6019], ["O", 0.1196, 0.3372, 0.0462], ["O", 0.8217, 0.7783, 0.6884], ["Sc", 0.4864, 0.9826, 0.392], ["O", 0.8078, 0.2613, 0.8221], ["O", 0.3047, 0.653, 0.3115], ["Sc", 0.283, 0.2218, 0.417], ["Er", 0.4706, 0.1693, 0.613], ["O", 0.6498, 0.7781, 0.0088], ["O", 0.5634, 0.1529, 0.799], ["O", 0.5824, 0.5461, 0.2702], ["O", 0.0268, 0.6515, 0.679], ["O", 0.3194, 0.4881, 0.1049], ["O", 0.0207, 0.676, 0.4391], ["O", 0.8753, 0.9216, 0.4922], ["O", 0.3711, 0.8819, 0.4658], ["O", 0.5192, 0.5781, 0.492], ["Sc", 0.5075, 0.3171, 0.8543], ["O", 0.1861, 0.0809, 0.4001], ["Er", 0.4669, 0.9962, 0.8539], ["Er", 0.783, 0.5034, 0.2685], ["O", 0.5987, 0.2948, 0.0107], ["Er", 0.4483, 0.8181, 0.6343], ["O", 0.372, 0.7959, 0.8287], ["Er", 0.9755, 0.2475, 0.7309], ["O", 0.107, 0.8872, 0.5689], ["O", 0.4619, 0.4881, 0.9174], ["O", 0.694, 0.5133, 0.0716], ["Sc", 0.2069, 0.3742, 0.645], ["O", 0.155, 0.3264, 0.3335], ["O", 0.5205, 0.6406, 0.709], ["Sc", 0.6196, 0.6914, 0.3924], ["O", 0.4391, 0.1558, 0.4219], ["O", 0.0967, 0.5833, 0.1814], ["O", 0.573, 0.0316, 0.0192], ["O", 0.5802, 0.0261, 0.5411], ["Sc", 0.0104, 0.2852, 0.4326], ["O", 0.3619, 0.2694, 0.9446], ["O", 0.0749, 0.0906, 0.8056], ["Er", 0.1824, 0.0443, 0.6449], ["O", 0.3679, 0.0158, 0.6922], ["O", 0.6253, 0.7843, 0.5465], ["Er", 0.7872, 0.37, 0.9843], ["O", 0.5868, 0.8467, 0.3083], ["O", 0.8913, 0.7765, 0.9349], ["O", 0.9024, 0.5285, 0.9381], ["Sc", 0.8919, 0.6288, 0.7905], ["O", 0.843, 0.6673, 0.1904], ["O", 0.3215, 0.4232, 0.508], ["Sc", 0.2735, 0.444, 0.9147], ["O", 0.1487, 0.3185, 0.8086]]}, "structure_after_r2scan": {"lattice_angstrom": [[11.357, -0.097, 0.358], [-0.097, 11.326, 0.06], [0.358, 0.06, 11.349]], "sites_fractional": [["Er", 0.0089, 0.7241, 0.2634], ["O", 0.4006, 0.001, 0.2163], ["O", 0.8931, 0.4043, 0.4002], ["Sc", 0.7301, 0.8276, 0.8711], ["Er", 0.5165, 0.8676, 0.1324], ["Sc", 0.2521, 0.6566, 0.1338], ["Sc", 0.2423, 0.3464, 0.183], ["Er", 0.9841, 0.9461, 0.9116], ["O", 0.8061, 0.9918, 0.8354], ["O", 0.9612, 0.1469, 0.33], ["O", 0.2365, 0.1713, 0.1396], ["Er", 0.4327, 0.1489, 0.0902], ["O", 0.0548, 0.0526, 0.053], ["Sc", 0.6978, 0.6464, 0.6455], ["O", 0.8217, 0.5242, 0.675], ["Sc", 0.9229, 0.5221, 0.527], ["Er", 0.1964, 0.6827, 0.7526], ["O", 0.3911, 0.751, 0.0457], ["Er", 0.7292, 0.9421, 0.6251], ["Sc", 0.7108, 0.1242, 0.9156], ["O", 0.4961, 0.3536, 0.6776], ["O", 0.2881, 0.5054, 0.7279], ["Sc", 0.4383, 0.5075, 0.6184], ["O", 0.804, 0.166, 0.0569], ["Sc", 0.7758, 0.6508, 0.0457], ["Er", 0.5153, 0.4398, 0.1197], ["O", 0.4136, 0.2955, 0.2105], ["O", 0.5899, 0.866, 0.7727], ["Sc", 0.0131, 0.0153, 0.437], ["Er", 0.1974, 0.9889, 0.193], ["Er", 0.1891, 0.1699, 0.9424], ["O", 0.3112, 0.0099, 0.9767], ["Sc", 0.9696, 0.7871, 0.5798], ["O", 0.0392, 0.3886, 0.5844], ["Er", 0.2387, 0.8359, 0.4392], ["Er", 0.5065, 0.6691, 0.8935], ["O", 0.1274, 0.845, 0.843], ["Er", 0.3814, 0.5596, 0.3564], ["O", 0.0733, 0.8918, 0.3186], ["O", 0.0206, 0.1519, 0.5659], ["Er", 0.9536, 0.1874, 0.1511], ["O", 0.1897, 0.583, 0.9495], ["O", 0.1579, 0.8126, 0.1072], ["O", 0.2765, 0.2174, 0.571], ["O", 0.748, 0.5917, 0.4602], ["Sc", 0.2557, 0.8427, 0.9541], ["Sc", 0.0399, 0.4919, 0.0502], ["O", 0.9154, 0.3741, 0.1382], ["O", 0.7045, 0.6411, 0.851], ["O", 0.2777, 0.7271, 0.5879], ["O", 0.1478, 0.351, 0.0298], ["O", 0.8222, 0.7757, 0.701], ["Sc", 0.5241, 0.996, 0.3929], ["O", 0.8201, 0.2611, 0.8342], ["O", 0.2797, 0.7088, 0.3013], ["Sc", 0.3041, 0.1982, 0.39], ["Er", 0.4766, 0.1721, 0.6073], ["O", 0.6378, 0.7621, 0.0232], ["O", 0.5717, 0.1502, 0.7944], ["O", 0.5681, 0.5453, 0.2858], ["O", 0.0268, 0.6509, 0.6887], ["O", 0.3378, 0.5056, 0.1717], ["O", 0.9954, 0.6723, 0.4464], ["O", 0.8776, 0.9202, 0.5061], ["O", 0.4029, 0.9071, 0.4791], ["O", 0.4809, 0.6436, 0.487], ["Sc", 0.5173, 0.3175, 0.8507], ["O", 0.2079, 0.0501, 0.3965], ["Er", 0.4662, 0.993, 0.843], ["Er", 0.7722, 0.4937, 0.2864], ["O", 0.5987, 0.2879, 0.0043], ["Er", 0.4536, 0.7959, 0.6239], ["O", 0.3659, 0.7846, 0.8151], ["Er", 0.9826, 0.249, 0.7302], ["O", 0.1018, 0.9047, 0.569], ["O", 0.4543, 0.4833, 0.9336], ["O", 0.7006, 0.4929, 0.1], ["Sc", 0.2114, 0.3771, 0.6214], ["O", 0.1709, 0.3171, 0.3429], ["O", 0.5274, 0.627, 0.7071], ["Sc", 0.6252, 0.703, 0.3939], ["O", 0.4669, 0.1628, 0.4163], ["O", 0.0936, 0.5738, 0.1867], ["O", 0.568, 0.0182, 0.0077], ["O", 0.6063, 0.043, 0.5417], ["Sc", 0.0144, 0.2844, 0.4308], ["O", 0.3635, 0.2589, 0.9259], ["O", 0.0733, 0.0933, 0.8038], ["Er", 0.186, 0.0557, 0.6433], ["O", 0.3633, 0.0366, 0.7004], ["O", 0.6436, 0.7925, 0.5473], ["Er", 0.7914, 0.3587, 0.9987], ["O", 0.5954, 0.8525, 0.2968], ["O", 0.8809, 0.7756, 0.9462], ["O", 0.9015, 0.5259, 0.9503], ["Sc", 0.8874, 0.6249, 0.802], ["O", 0.839, 0.6577, 0.2096], ["O", 0.3317, 0.4429, 0.497], ["Sc", 0.2702, 0.4337, 0.8936], ["O", 0.1546, 0.3166, 0.7941]]}, "run_times": ["r²SCAN and HSE06 on the channel's crystal in our DFT code (4 atoms): 11 s on 16 vCPUs (Intel Xeon).", "melt, quench and vibrations of the glass with PET-MAD, 6 runs (100 atoms): 2,528 to 2,619 s each on 4 vCPUs (AMD EPYC).", "r²SCAN relaxation of the glass in our DFT code, 6 runs (100 atoms): 196 to 622 s each on 16 vCPUs (Intel Xeon).", "levels of the glass in our DFT code, once with HSE06 and twice with dielectric-dependent PBE0, 6 runs (100 atoms): 238 to 430 s each on 16 vCPUs (AMD EPYC, Intel Xeon).", "melt and quench of the insulator on the channel with PET-MAD, 10 runs (282 atoms): 744 to 2,513 s each on 16 vCPUs (AMD EPYC, Intel Xeon).", "r²SCAN relaxation of the stack in our DFT code, 10 runs (372 atoms): 472 to 1,473 s each on 16 vCPUs (AMD EPYC, Intel Xeon)."]}